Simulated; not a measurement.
{"fragment": "Al(CH3)3Cl", "formula": "AlC3H9Cl", "face": "D0₂₃-ZrAl₃(110)", "about": "Part of a network of reactions for the thermal atomic layer deposition of ZrAl3 on itself. The slab was cut from the crystal at rev-vdW-DF2's lattice (a = 4.007, c = 17.296 Å), and is 8.6 Å thick, with its lowest 57% of atoms held and Al outermost. In rev-vdW-DF2 it had the lowest surface energy of 26 endings of 5 low-index faces that aren't polar, each in its smallest cell, at chemical potentials midway between those of the film's equilibria with its two neighbouring solids. In rev-vdW-DF2's tests of this slab with Cl, CO and an adatom, a finer k-mesh than the energies' moved an energy of adsorption by up to 0.03 eV (1.9%), a wider cell (where the site was the same) by 0.01 eV (0.7%), and more held layers by 0.05 eV (3.6%), where the percentages are of those energies' mean size. The film is taken to be this form of the crystal, though it may grow in another, or be amorphous.", "method": "Plane-wave PAW DFT. rev-vdW-DF2 made the structures and vibrations, from starts that learned potentials proposed, and r²SCAN+rVV10, optB88-vdW and RPBE are single points on those structures. optB88-vdW is close kin to rev-vdW-DF2, so their agreement shows little, and RPBE has no dispersion, so it binds large fragments too weakly. A star marks what is adsorbed. Each fragment is alone in its cell on a clean face, where a film that grows is crowded and rough. Energies are electronic, with no zero-point energy unless they say so. The slab is Al66Zr18, with its lowest 48 atoms held, in a cell of 1.47 nm² by 27.5 Å, with a dipole correction. Its k-mesh is 2×2 shifted for structures and 3×3 shifted for energies, which are extrapolated from a Gaussian smearing of 0.2 eV. Each energy had a search for lower electronic states. rev-vdW-DF2's also tested for a magnet, and the other methods have spin only where it found one. Free molecules and solids were relaxed in rev-vdW-DF2 too, in cells and meshes of their own, and each method has one cutoff for them and the slab. Atoms count as bonded within 1.22 times the sum of their covalent radii plus 0.1 Å, and hollows of different stacking aren't told apart. Wavenumbers are with the slab held still, so by the reduced mass the stretch of a bond to one of its atoms is too low, by up to about half where that atom is much the lighter.", "search": "The learned potential PET-MAD relaxed 112 starts, which were made by docking it at random sites. It then tried 96 changes to the lowest. Another learned potential relaxed 144 more starts. DFT relaxed 5 of the proposed structures.", "known_errors": ["Against 9 binding energies of H, O and small molecules on Ru, Rh and Ir, derived from measurements, the mean absolute error was 0.33 eV (29% of the mean size) in rev-vdW-DF2, 0.49 (43%) in r²SCAN+rVV10, 0.33 (29%) in optB88-vdW and 0.29 (25%) in RPBE. In rev-vdW-DF2, all of them were too strong. RPBE's error is mostly that of NH₃ and two alkanes, which it binds too weakly or not at all. In rev-vdW-DF2, 7 differences between them of over 0.2 eV (0.61 on average) were 25% off, and 100% had the right sign. So rev-vdW-DF2 missed our pass mark (0.2 eV and 25%, with differences under 50% off and 85% right in sign). Trends between faces are barely tested. No measured case had a halogen, a precursor or a large ligand, or was on Mo or a compound.", "In all 26 whole reactions that were checked against tabulated enthalpies (of metal halides, carbonyls and RuO₄), all four methods put the way from the gaseous precursor to the film too far uphill, by a mean 1.6 to 1.9 eV a molecule (47% to 57% of the mean size). Their spread doesn't show this error, and how it's shared among the steps is unknown.", "A random 75 early fragments were searched again, about three times as hard and from another seed. In rev-vdW-DF2 that found a state over 0.1 eV lower (3% of a mean formation energy) in 6 of them, by at most 0.8 eV. The larger ones among them had had about 50 to 65 starts on PET-MAD, where later ones have 112."], "first_starts_that_became_something_else_on_PET-MAD": {"Al(CH3)2Cl* + CH3*": 27, "Al(CH3)3* + Cl*": 15, "Al(CH3)2* + CH3* + Cl*": 4}, "formation_energy_eV": {"reaction": "Al(solid) + 3 CH4(g) + HCl(g) → Al(CH3)3Cl* + 2 H2(g)", "rev-vdW-DF2": -0.35, "r²SCAN+rVV10": -0.33, "optB88-vdW": -0.69, "RPBE": 0.64, "range": "1.33 eV, 265% of their mean size (0.36 eV without RPBE)", "signs": "differ, but only by RPBE's"}, "in_rev-vdW-DF2": {"bonded": "C to 1 Al; Cl to 1 Al", "bonds_to_the_slab_Å": {"C2–Al(s)": [2.53], "Cl14–Al(s)": [2.33]}, "own_bonds_Å": {"Al1–C2": 2.04, "Al1–C6": 1.96, "Al1–C10": 1.97, "Al1–Cl14": 2.44}, "bader_charge_e": -0.9, "bader_charges_e": {"Al1": 2.29, "C2": -0.72, "C6": -0.7, "C10": -0.7, "Cl14": -0.87}, "work_function_eV": {"clean": 4.21, "with_it": 4.59}, "largest_move_of_a_slab_atom_Å": 0.11, "poses_and_their_eV_above_it_on_the_structures_mesh": [["C to 1 Al; Cl to 1 Al", 0.0], ["Cl to 2 Al", 0.05]], "structure_Å": "Al1 0.00 0.00 3.77; C2 1.46 0.70 2.54; H3 0.83 1.22 1.80; H4 2.21 1.40 2.94; H5 1.97 -0.21 2.18; C6 0.59 -0.86 5.44; H7 1.46 -1.52 5.29; H8 0.88 -0.10 6.19; H9 -0.21 -1.47 5.89; C10 -1.66 1.06 3.63; H11 -1.93 1.21 2.56; H12 -2.52 0.57 4.12; H13 -1.56 2.06 4.08; Cl14 -0.51 -1.94 2.38; Al(s) 1.77 0.50 0.04; Al(s) -0.23 -1.54 0.10"}, "run_times": ["a search for a fragment's poses with the learned potential PET-MAD (98 atoms): 819 s on 16 vCPUs (Intel Xeon).", "relaxations with a learned potential, and not DFT (98 atoms): 40 s on one shared H100.", "rev-vdW-DF2 relaxation of a slab, 6 runs (84 to 98 atoms): 34 to 656 s each on 16 vCPUs (AMD EPYC, Intel Xeon).", "rev-vdW-DF2 single point on a slab, with a search for lower electronic states, 4 runs (84 to 98 atoms): 20 to 744 s each on 16 vCPUs (AMD EPYC, Intel Xeon).", "r²SCAN+rVV10 single point on a slab, with a search for lower electronic states, 2 runs (84 to 98 atoms): 112 to 296 s each on 16 vCPUs (AMD EPYC).", "optB88-vdW single point on a slab, with a search for lower electronic states, 2 runs (84 to 98 atoms): 71 to 83 s each on 16 vCPUs (AMD EPYC).", "RPBE single point on a slab, with a search for lower electronic states, 2 runs (84 to 98 atoms): 30 to 148 s each on 16 vCPUs (AMD EPYC, Intel Xeon).", "rev-vdW-DF2 force constants of an adsorbate by finite differences in the DFT code, 3 runs (98 atoms): 330 to 1,381 s each on 16 vCPUs (AMD EPYC, Intel Xeon)."]}